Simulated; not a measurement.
{"formula": "Cu3Ni(OH)6Cl2", "space_group": "R-3m", "property": "lattice thermal conductivity", "of": {"temperature_K": 600}, "method": {"name": "the phonons' Boltzmann equation with three-phonon, four-phonon and isotope scattering but none by spins, and wave-like tunnelling between branches, on forces from r²SCAN+U", "program": "The DFT code, phono3py 4.13 and FourPhonon 1.3, with our own scripts for the force constants", "known_error": "In our tests near 300 K, some in PBEsol, crystals that were too anharmonic for this method or had imaginary modes came out at 0.3 to 4 times the measured value."}, "notes": ["The crystal is taken as perfectly ordered, and any mixing of its elements on one kind of site, as in a solid solution, would usually lower the conductivity, and greatly if their masses differ widely.", "Wavevectors q are in the reciprocal axes of the conventional cell.", "The remaining notes are on the crystal's structure and ground state.", "r²SCAN+U can choose the wrong magnetic order, or give one to a crystal that really has none."], "caution": "Some of these results are doubtful; see the notes after them.", "values": {"conductivity_W_per_m_K": null}, "structure": {"cell": {"a": 6.879, "c": 13.688}, "sites": [["Cu", "9d", 0.5, 0, 0.5], ["Ni", "3a", 0, 0, 0], ["O", "18h", 0.1254, 0.8746, 0.1057], ["H", "18h", 0.1332, 0.8668, 0.5905], ["Cl", "6c", 0, 0, 0.3121]], "relaxed_in": "r²SCAN+U (U = 2.4 eV on Ni)", "starting_structure": "a calculated one from the Materials Project"}, "ground_state": {"method": "r²SCAN+U", "program": "dft", "energy_above_hull_meV_per_atom": 0, "magnetic_order": "antiferromagnetic", "kind_of_order_is_decided_in_this_method": false}, "notes_on_the_results": {"notes": ["The conductivity isn't settled, since the calculation gives its phonons a mean width of 14.5% of their frequencies, which is too wide for the method, whose limit is 8%. That width may be the method's error, since the crystal has stiff bonds, with phonons up to 3521 cm⁻¹, and where such bonds swing, as in a molecular ion, this method can overstate four-phonon scattering. Without four-phonon scattering, whose calculated rates are unsure once they are so high, the mean width would be 2.7%. The fitted force constants give no imaginary phonon.", "The solution itself came to 3.85 W/(m K), as a mean over directions. That and the figures below may be far off, and count as no values. In our tests, crystals that were too anharmonic mostly came out at 0.4 to 0.9 times their measured conductivities, but CuI at 4 times. The force constants were fitted to the forces in 40 randomly displaced supercells, with Born charges found by perturbation theory with PBEsol+U, on the crystal as relaxed in that, with a U of 7 eV on Cu and 6.2 eV on Ni.", "By direction, the solution came to 3.56 W/(m K) in the plane of a and b, and 4.44 along c.", "The forces are those of the antiferromagnetic state that was calculated, at 0 K. Its spins then have less symmetry than the crystal, so the fit averages the force constants over their domains, and misses the harmonic forces by 1.1%. Heat that the spins carry is left out, and so is their scattering of phonons. That scattering would lower the lattice's part, above all where the spins are disordered. In our test at 300 K, MnF₂, MnO and MnTe, and NiO and Fe₂O₃ with a U, came out at 0.7 to 1.4 times their measured conductivities, but Cr₂O₃ at 3.4 times.", "The heat capacity is 3.16 MJ/(m³ K). In displacements as large as classical thermal motion's, the cubic forces are 27% of the harmonic ones. The strongest bonds set that figure, which says little of a loosely held atom. Over all the modes, most of which carry little heat, the phonons' widths are on average 14.5% of their frequencies, and would be 2.7% without four-phonon scattering. Four-phonon collisions make 22% of the scattering of those that carry the heat.", "Half of the heat is carried by phonons below 58 cm⁻¹, and nine tenths below 149, in a spectrum that reaches 3521 and whose widest gap runs from 985 to 3438. Half is carried by free paths of over 18 nm, in modes that hold 0.74% of the heat capacity. Half is carried by phonons that are faster than 3.1 km/s, and half by those that live longer than 5.7 ps. These medians follow whichever modes still carry the heat, so more scattering can raise them.", "By frequency, in steps of 25 cm⁻¹ from zero, the shares of the heat are 12, 31, 24, 12, 8, 4, 3, 1 and 1%, with 4% above 225. By branch, counted from the lowest at each wavevector, the first 6 carry 23, 31, 24, 3, 2 and 3%, and the other 48 together 13%.", "These are the 8 modes with the largest shares of the heat on this mesh of 441 wavevectors, each with its number of equivalent wavevectors, its frequency, speed and lifetime, and their joint share: branch 3 at q = (1/7, 0, 0), ×6, 44 cm⁻¹, 5.6 km/s, 11 ps, 5.9%; branch 2 at q = (1/7, 0, 0), ×6, 22 cm⁻¹, 3.2 km/s, 32 ps, 5.5%; branch 3 at q = (0, 0, 1/3), ×2, 44 cm⁻¹, 5.3 km/s, 24 ps, 4.5%; branch 2 at q = (1/7, 0, 1/3), ×6, 28 cm⁻¹, 3.0 km/s, 26 ps, 3.8%; branch 1 at q = (0, 1/7, 1/3), ×6, 28 cm⁻¹, 2.8 km/s, 26 ps, 3.2%; branch 1 at q = (1/7, 0, 0), ×6, 22 cm⁻¹, 3.3 km/s, 16 ps, 3.0%; branch 3 at q = (1/7, 0, 1/3), ×6, 67 cm⁻¹, 5.5 km/s, 5.8 ps, 2.7%; branch 2 at q = (1/7, 1/7, 1/3), ×12, 43 cm⁻¹, 3.5 km/s, 8.3 ps, 2.6%. The modes nearest Γ also stand for the longer waves that the mesh misses, so their shares, and those of the lowest frequencies, depend on the mesh. The four-phonon rates are sampled at random, so the lifetime and share of a mode that is scattered mostly that way can be far off.", "It would be 28% higher without four-phonon scattering, 1% higher with one isotope of each element, and the same by relaxation times, which treat every collision as resisting the flow. Tunnelling between modes gives 22% of it, or 0.84 W/(m K), which is left out of the shares of the heat above. Our own correction for the longest sound waves, which phono3py's mesh samples poorly, gives 12% of the conductivity. In grains of 100 nm, whose walls scatter every phonon, it is 3.10 W/(m K), or 81% as much. That includes 0.81 W/(m K) of tunnelling, which was calculated again with the walls' scattering added to the modes' widths. Of the heat in those grains, tunnelling aside, half is carried below 66 cm⁻¹ and nine tenths below 171, and the lowest three branches carry 73%. With tunnelling, the conductivity within such a grain is 2.93 W/(m K) along a, 2.93 along b and 3.46 along c. Tunnelling isn't calculated again for the mean values without four-phonon scattering and with one isotope of each element, but is held at 0.84 W/(m K).", "By the fitted force constants, the lowest optical mode at Γ is 105 cm⁻¹, with 82% of its kinetic energy on Cu and 11% on Ni; and the lowest mode of the waves that double the cell, at q = (1/2, 0, 1/2), is 48 cm⁻¹, with 42% of its kinetic energy on Cu, 24% on O, 17% on Ni and 15% on Cl. A mode can be low because its atoms are heavy, so these shares needn't show which atom is held most loosely.", "At 600 K its phonons are strongly damped. Heat then also shifts their frequencies, which is left out, and can change the value by a third or more. The widths and the four-phonon share may be too high, and the conductivity too low, since the crystal has stiff bonds, with phonons up to 3521 cm⁻¹, and where such bonds swing, as in a molecular ion, this method can overstate four-phonon scattering. Hydrogen's zero-point motion is large, and its effect on the force constants is left out. In our test, r²SCAN gave LiH 1.5 times its measured conductivity, and NaH 3 times a pressed pellet's.", "A separate calculation of its harmonic spectrum, by frozen waves, found no imaginary mode at its own wavevectors.", "The remaining notes are on the crystal's structure and ground state.", "The magnetic order is undecided, since the lowest states are too close to rank with confidence.", "A non-collinear magnetic order, of which none was calculated, is likely to be lower.", "In its magnetic order, a distortion shifts atoms by up to 0.02 Å, which is averaged out in the structure that is given.", "The crystal has moments on Cu, which has no U, and in our tests on such compounds the gap in r²SCAN+U was typically a third of HSE06's."]}, "run_times": {"this_property": ["Drawing of randomly displaced supercells: 3 s on 4 vCPUs (AMD EPYC).", "r²SCAN+U single point, 44 runs (spin-polarised): from 37 s (108 atoms, 6 k-points) to 4.0 min (180 atoms, 12 k-points) on 16 vCPUs (AMD EPYC), summing to 62 min.", "PBEsol+U single point, 2 runs (36 atoms, 24 k-points, spin-polarised): 19 to 26 s each on 4 vCPUs (AMD EPYC).", "PBEsol+U single point (36 atoms, 96 k-points, spin-polarised): 28 s on 16 vCPUs (AMD EPYC).", "PBEsol+U search for the lowest filling of the orbitals (36 atoms, 12 k-points, spin-polarised, light settings): 59 s on 4 vCPUs (AMD EPYC).", "PBEsol+U relaxation (36 atoms, 24 k-points, spin-polarised, 6 steps): 19 s on 16 vCPUs (AMD EPYC).", "PBEsol+U single point with band energies, 2 runs (36 atoms, 96 k-points, spin-polarised): 42 s (bands at 34 k-points) and 63 s (bands at 86 k-points) on 16 vCPUs.", "PBEsol+U DFPT permittivity and Born charges with their ground state (36 atoms, 40 k-points, further k-points of its own for the field's response, spin-polarised): 54 s on 16 vCPUs (AMD EPYC).", "phono3py and FourPhonon, phonon Boltzmann transport with three-phonon scattering and randomly sampled four-phonon processes, after a fit of force constants to given forces (18 atoms, 441 three-phonon q-points): 4.0 min on 16 vCPUs (Intel Xeon).", "Together these used 19 vCPU-hours."]}}